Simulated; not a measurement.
{"formula": "C12H11ClN4O2Pd", "space_group": "C2/m", "property": "band gap", "method": {"name": "HSE06, without phonons or spin–orbit coupling, but for the values that name the coupling", "program": "dft", "known_error": ""}, "notes": ["Coordinates of k are in the reciprocal axes of the conventional cell."], "structure": {"cell": {"a": 13.979, "b": 12.274, "c": 7.871, "beta": 113.17}, "sites": [["Pd", "4i", 0.0904, 0, 0.4078], ["C", "8j", 0.013, 0.332, 0.2874], ["C", "8j", 0.0551, 0.2304, 0.3541], ["C", "8j", 0.0746, 0.1432, 0.8892], ["C", "8j", 0.0766, 0.3376, 0.8729], ["C", "8j", 0.1203, 0.2416, 0.9631], ["C", "8j", 0.1462, 0.2183, 0.5218], ["O", "8j", 0.2435, 0.4023, 0.2793], ["N", "8j", 0.0106, 0.1362, 0.2666], ["N", "8j", 0.1747, 0.1187, 0.5708], ["H", "4i", 0.2613, 0, 0.7274], ["H", "8j", 0.0513, 0.4036, 0.3649], ["H", "8j", 0.1098, 0.069, 0.9601], ["H", "8j", 0.1133, 0.4149, 0.9255], ["H", "8j", 0.1892, 0.2416, 0.0896], ["H", "8j", 0.1875, 0.2882, 0.6028], ["Cl", "4i", 0.2704, 0, 0.2783]], "relaxed_in": "r²SCAN+rVV10", "starting_structure": "a measured one from the Crystallography Open Database"}, "values": {"band_gap_eV": 2.38, "gap_type": "direct", "valence_top_at": "zone-boundary point k = (1, 0, 0)", "conduction_bottom_at": "zone-boundary point k = (1, 0, 0)", "least_direct_gap_eV": 2.38, "band_gap_with_spin_orbit_eV": 2.37}, "ground_state": {"method": "r²SCAN+rVV10", "program": "dft", "energy_above_hull_meV_per_atom": 333, "band_gap_eV": 1.4, "magnetic_order": "none"}, "notes_on_the_results": {"notes": ["The valence bands are as high at the zone-boundary point k = (1, 0, −0.5), to within 0.01 eV.", "The conduction bands are as low at a point near k = (0.59, 0, −0.09), to within 0.01 eV.", "The gap with spin–orbit coupling is HSE06's, less the 0.01 eV that the coupling takes from the gap in r²SCAN on this structure."]}, "run_times": {"this_property": ["HSE06 single point with band energies (62 atoms, 30 k-points, bands at 6 k-points): 2.0 min on 32 vCPUs (Intel Xeon).", "r²SCAN single point, 2 runs (62 atoms): 9 s (18 k-points) and 19 s (75 k-points) on 16 vCPUs (AMD EPYC).", "r²SCAN single point with band energies, 2 runs (62 atoms, 18 k-points): 20 s (bands at 31 k-points) and 21 s (bands at 52 k-points) on 16 vCPUs (AMD EPYC).", "r²SCAN+SOC single point with band energies (62 atoms, 18 k-points, with a search for the band edges over many further k-points): 30 s on 16 vCPUs (AMD EPYC).", "Together these used 89 vCPU-minutes.", "Of these, the runs added for a study of the band edges with spin–orbit coupling (methods run: r²SCAN, r²SCAN+SOC) used 26 vCPU-minutes.", "A calculation may also rest on runs that weren't added for it."]}}